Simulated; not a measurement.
{"material": "amorphous Ta₅₁Al₄₉ oxide", "family": "amorphous high-κ oxides", "design": {"base": "Ta", "second": "Al", "second_percent": 49, "third": null, "third_percent": 0, "fourth": null, "fourth_percent": 0, "nitrogen": 0}, "nominal_atomic_percent": {"Al": 16.28, "O": 66.78, "Ta": 16.94}, "method": "One cell of this glass, which learned potentials quenched from the melt and DFT then relaxed. One cell's values scatter about the glass's. Springs kept the hot anions from pairing. So fast a quench leaves more disorder than a real glass has, and the composition may really crystallise or unmix. VASP then calculated the cells in r²SCAN+rVV10 at one k-point, without spin. A cell counts as relaxed if no force is over 0.15 eV/Å. A learned potential proposes how the ions follow a strain or a field, and directions in which it slides are pinned. That can leave one cell's modulus a fifth too high. The moduli are Voigt's averages, an upper bound. Neighbours are counted within 1.32 times the cation's usual distance to its three nearest anions, and their means are over the cations. The mean bond length averages each kind of bond's median. The formation energy is from the elements' crystals and molecules, whose runs had their own cutoff and k-meshes, with no correction. The electrons' responses are plain r²SCAN's. The spectrum is of independent electrons on a finer mesh, with the empty bands raised by HSE06's shift. Tauc's line is fitted where α is 30,000 to 200,000 per cm, and no gap is given where it ends well below the cells' lowest transitions. The index is at 633 nm, from ε∞ in a finite field, with that spectrum's dispersion.", "check_against_measurements": {"summary": "Against measurements on dense films and bulk glasses of oxides and oxynitrides, this method's mean error, and its root-mean-square error in a change, were: density 1% low and 5% (45 cases); Young's modulus 18% low and 21% (29 cases); index 1% high and 3% (34 cases); dielectric constant κ 3% low and 37% (76 cases); Tauc gap 13% low and 23% (31 cases, and 1 with no value). Over amorphous materials of all sorts, they were 1% high and 2% for 50 bond lengths, and 1% high and 13% for 53 coordination numbers. No formation energy or thermal conductivity was compared.", "properties": {"density": {"bar": "met", "least_change_taken_as_resolved": "12%"}, "Young's modulus": {"bar": "missed, with an error in a change of 21% (23% among films), against a bar of 11% and 64% for predicting no change", "least_change_taken_as_resolved": "26%"}, "refractive index": {"bar": "missed, with an error in a change of 4.1% among films, against a bar of 3.5% and 19% for predicting no change", "least_change_taken_as_resolved": "7%"}, "dielectric constant κ": {"bar": "missed, with an error in a change of 37% (45% among films), against a bar of 15% and 90% for predicting no change", "least_change_taken_as_resolved": "57%"}, "Tauc gap": {"bar": "missed, with an error in a change of 23%, against a bar of 9% and 39% for predicting no change", "least_change_taken_as_resolved": "26%"}, "mean bond length": {"bar": "missed, with an error in a change of 2.7% among films, against a bar of 2% and 22% for predicting no change", "least_change_taken_as_resolved": "4%"}, "mean coordination number": {"bar": "missed, with an error in a change of 13% (15% among films), against a bar of 10% and 69% for predicting no change", "least_change_taken_as_resolved": "17%"}}}, "atoms_in_the_cell": {"Al": 16, "O": 69, "Ta": 18}, "density_g_per_cm3": 5.629, "youngs_modulus_gpa": 72.656, "mean_coordination": 4.941, "mean_bond_length_angstrom": 1.877, "formation_energy_ev_per_atom": -3.052, "bulk_modulus_gpa": 64.33, "shear_modulus_gpa": 27.694, "failures": [], "structure_from_the_learned_potential": {"cubic_cell_side_angstrom": 11.244, "positions_angstrom": {"Al": [[1.317, 9.576, 5.386], [10.952, 8.802, 8.311], [10.481, 5.638, 7.311], [2.554, 7.486, 9.756], [6.343, 5.606, 9.024], [9.239, 4.607, 2.321], [5.074, 10.713, 8.675], [9.782, 9.949, 0.146], [4.627, 2.498, 7.926], [9.737, 8.506, 5.954], [5.236, 4.927, 6.071], [5.49, 11.125, 0.33], [0.338, 3.195, 3.298], [7.545, 1.107, 4.135], [5.241, 7.731, 7.777], [0.702, 9.434, 2.033]], "O": [[4.807, 7.835, 3.123], [0.336, 9.853, 0.322], [3.744, 7.498, 8.573], [5.867, 9.504, 7.616], [9.285, 10.126, 4.99], [0.068, 1.516, 2.917], [10.16, 7.387, 7.495], [1.122, 8.42, 9.23], [4.057, 3.621, 6.655], [11.234, 9.392, 6.602], [9.958, 9.919, 9.41], [3.372, 5.58, 5.485], [5.595, 6.022, 4.622], [8.38, 10.879, 7.54], [8.288, 8.97, 11.243], [6.608, 3.915, 5.652], [1.851, 0.638, 11.174], [4.39, 1.193, 0.167], [0.545, 10.057, 3.802], [10.408, 1.267, 7.997], [2.237, 8.199, 4.871], [5.283, 5.239, 1.958], [7.963, 8.357, 6.226], [7.723, 7.843, 3.433], [2.475, 9.591, 2.217], [0.784, 4.549, 2.201], [6.464, 7.427, 9.363], [3.497, 10.471, 9.407], [11.01, 1.031, 5.498], [7.302, 2.428, 2.942], [8.815, 0.565, 2.96], [6.646, 11.107, 4.921], [2.664, 8.697, 11.108], [7.387, 1.181, 9.238], [9.248, 4.812, 6.336], [7.884, 4.897, 9.519], [6.893, 0.396, 1.171], [5.058, 0.872, 7.711], [5.739, 5.999, 7.411], [2.046, 10.997, 6.089], [10.718, 4.692, 8.758], [6.025, 3.446, 8.453], [4.66, 7.314, 0.122], [5.998, 10.194, 10.145], [4.724, 8.091, 6.056], [3.233, 3.74, 0.764], [1.67, 2.54, 7.136], [1.034, 11.024, 8.629], [2.303, 6.031, 10.805], [9.972, 9.542, 2.076], [9.302, 0.446, 11.22], [6.946, 2.847, 0.258], [0.839, 5.286, 6.591], [5.267, 9.543, 1.137], [8.496, 2.012, 5.312], [6.895, 7.096, 1.16], [3.406, 2.612, 9.215], [2.898, 6.601, 1.902], [1.603, 3.417, 4.499], [9.979, 3.852, 3.735], [9.443, 3.44, 1.016], [9.288, 2.608, 9.765], [9.562, 6.268, 1.984], [0.449, 7.648, 2.064], [10.964, 5.657, 11.189], [0.937, 3.038, 10.641], [5.203, 5.029, 10.272], [10.282, 7.566, 4.565], [7.777, 4.999, 3.362]], "Ta": [[2.892, 2.227, 10.909], [10.415, 0.154, 3.97], [9.169, 0.522, 9.137], [9.51, 7.855, 2.924], [1.057, 6.072, 1.219], [1.817, 10.293, 10.166], [0.865, 0.865, 7.047], [8.344, 3.848, 5.062], [10.622, 3.931, 10.409], [7.368, 3.076, 9.716], [2.148, 4.111, 6.083], [6.549, 8.365, 11.036], [6.467, 6.382, 2.955], [3.73, 8.446, 1.52], [7.263, 10.049, 6.368], [4.147, 5.414, 0.461], [8.114, 1.721, 1.365], [3.848, 7.291, 4.748]]}}, "structure_relaxed_by_dft": {"cubic_cell_side_angstrom": 11.223, "positions_angstrom": {"Al": [[1.317, 9.515, 5.372], [10.95, 8.808, 8.305], [10.467, 5.621, 7.283], [2.555, 7.449, 9.756], [6.36, 5.598, 8.991], [9.207, 4.641, 2.328], [5.075, 10.682, 8.638], [9.782, 9.954, 0.161], [4.6, 2.515, 7.921], [9.709, 8.433, 5.971], [5.202, 4.92, 6.043], [5.484, 11.129, 0.3], [0.308, 3.163, 3.269], [7.497, 1.14, 4.151], [5.223, 7.72, 7.741], [0.747, 9.435, 2.032]], "O": [[4.836, 7.858, 3.122], [0.347, 9.829, 0.328], [3.753, 7.483, 8.584], [5.863, 9.474, 7.577], [9.217, 10.045, 4.985], [11.195, 1.485, 2.873], [10.168, 7.368, 7.499], [1.12, 8.365, 9.228], [4.038, 3.607, 6.637], [11.201, 9.372, 6.581], [9.941, 9.907, 9.42], [3.361, 5.53, 5.425], [5.592, 6.057, 4.637], [8.358, 10.84, 7.542], [8.303, 8.958, 0.037], [6.564, 3.902, 5.608], [1.817, 0.656, 11.105], [4.369, 1.201, 0.135], [0.57, 10.003, 3.797], [10.407, 1.241, 7.984], [2.183, 8.121, 4.821], [5.307, 5.243, 1.98], [7.943, 8.279, 6.251], [7.741, 7.888, 3.441], [2.511, 9.637, 2.192], [0.781, 4.532, 2.196], [6.479, 7.415, 9.339], [3.512, 10.428, 9.4], [10.971, 0.923, 5.447], [7.317, 2.481, 2.968], [8.713, 0.532, 2.967], [6.612, 11.095, 4.918], [2.643, 8.658, 11.104], [7.359, 1.193, 9.234], [9.212, 4.829, 6.32], [7.916, 4.898, 9.491], [6.854, 0.446, 1.166], [5.019, 0.885, 7.72], [5.718, 5.989, 7.389], [2.076, 10.921, 6.067], [10.716, 4.696, 8.738], [6.004, 3.461, 8.436], [4.659, 7.315, 0.114], [6.016, 10.181, 10.107], [4.64, 8.085, 6.052], [3.235, 3.739, 0.799], [1.669, 2.477, 7.094], [1.02, 10.898, 8.566], [2.321, 6.001, 10.814], [9.988, 9.631, 2.131], [9.286, 0.462, 0.006], [6.94, 2.869, 0.28], [0.826, 5.23, 6.546], [5.271, 9.549, 1.115], [8.487, 2.006, 5.326], [6.879, 7.119, 1.176], [3.384, 2.68, 9.204], [2.916, 6.607, 1.927], [1.595, 3.333, 4.451], [9.95, 3.845, 3.719], [9.403, 3.479, 1.014], [9.273, 2.601, 9.743], [9.54, 6.3, 1.994], [0.448, 7.657, 2.068], [10.938, 5.693, 11.181], [0.922, 3.073, 10.65], [5.262, 5.024, 10.282], [10.275, 7.495, 4.585], [7.769, 5.038, 3.375]], "Ta": [[2.868, 2.251, 10.887], [10.346, 0.069, 3.896], [9.149, 0.526, 9.126], [9.535, 7.884, 2.948], [1.068, 6.065, 1.224], [1.817, 10.255, 10.138], [0.855, 0.8, 6.988], [8.315, 3.843, 5.044], [10.579, 3.959, 10.398], [7.347, 3.086, 9.709], [2.133, 4.049, 6.037], [6.556, 8.368, 11.001], [6.468, 6.432, 2.969], [3.743, 8.443, 1.522], [7.284, 10.006, 6.321], [4.18, 5.4, 0.48], [8.115, 1.738, 1.378], [3.823, 7.257, 4.712]]}}, "run_times": ["melt and quench on the learned potential PET-MAD-S 1.6 (with VASP's single points, to correct its pressure), 5 runs (102 to 103 atoms): 3,236 to 5,761 s each on 4 vCPUs (AMD EPYC, Intel Xeon).", "r²SCAN+rVV10 relaxation in VASP, 6 runs (102 to 103 atoms): 278 to 1,707 s each on 16 vCPUs (AMD EPYC, Intel Xeon).", "r²SCAN response to a field in VASP, 4 runs (102 to 103 atoms): 1,417 to 2,252 s each on 16 vCPUs (AMD EPYC, Intel Xeon).", "r²SCAN response to a field in VASP (again, by damped steps, as the Born charges had missed their sum rule), 2 runs (102 atoms): 1,532 to 3,707 s each on 16 vCPUs (AMD EPYC, Intel Xeon).", "r²SCAN+rVV10 force constants in VASP, 4 runs (102 to 103 atoms): 587 to 762 s each on 16 vCPUs (AMD EPYC, Intel Xeon).", "r²SCAN+rVV10 elastic constants in VASP, 6 runs (102 to 103 atoms): 669 to 1,318 s each on 16 vCPUs (AMD EPYC, Intel Xeon).", "HSE06 levels in VASP, 4 runs (102 to 103 atoms): 152 to 222 s each on 16 vCPUs (AMD EPYC, Intel Xeon).", "r²SCAN optical spectrum in VASP, 4 runs (102 to 103 atoms): 532 to 954 s each on 16 vCPUs (AMD EPYC, Intel Xeon).", "melt and quench on the learned potential PET-MAD-S 1.6 (102 atoms): 5,480 s on 4 vCPUs (Intel Xeon)."]}